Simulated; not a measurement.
{"formula": "ScB2", "space_group": "P6/mmm", "property": "relaxed structure and ground state", "method": {"name": "PBE0", "program": "dft", "in_general": "The crystal is relaxed with density functional theory in a plane-wave PAW code, using PBE0, a hybrid functional with a quarter of exact exchange, with spin. DFT starts from a learned potential's guess (PET-MAD or PET-OMat) where that lies near the starting structure, and from the starting structure too where the guess goes far. A few collinear magnetic orders are tried wherever a moment survives, and the relaxation keeps the starting symmetry unless such an order lowers it. All this is at 0 K, for perfectly ordered crystals, without zero-point energy, spin–orbit coupling, a Hubbard U or long-range dispersion forces. Here r²SCAN relaxes each crystal first and searches its magnetic orders. PBE0 then relaxes it again on a coarser k-mesh, and its energy is corrected to the usual mesh by the change that r²SCAN shows between the two. In HSE06, where we tested it, that leaves an error of about 2 meV per atom in an insulator, and up to 20 in a metal. Where both functionals give a crystal no moments and a gap of over 0.15 eV, and r²SCAN shows that the coarser mesh displaces its structure, that is corrected in the same way."}, "notes": ["PBE0 began from r²SCAN's result, and ran on a coarser k-mesh. Its energy is corrected to the usual mesh by the change that r²SCAN shows between the two, which in a metal leaves it uncertain by 5 to 20 meV per atom."], "values": {"volume_Å3_per_atom": 9.96, "density_g_per_cm3": 3.7, "formation_energy_eV_per_atom": -0.888, "band_gap_eV": 0.0, "magnetic_order": "none"}, "structure": {"cell": {"a": 3.135, "c": 3.51}, "sites": [["Sc", "1a", 0, 0, 0], ["B", "2d", "1/3", "2/3", 0.5]], "relaxed_in": "PBE0", "starting_structure": "a measured one from the Crystallography Open Database", "before_relaxation": {"space_group": "P6/mmm", "cell": {"a": 3.15, "c": 3.52}, "sites": [["Sc", "1a", 0, 0, 0], ["B", "2d", "1/3", "2/3", 0.5]]}}, "measured": ["Measured at an unlisted temperature: a = 3.150 Å and c = 3.520 Å (Inorganic Materials (USSR) 3, 1304, 1967; COD 1510831). The relaxed volume is 1.2% smaller."], "notes_on_the_results": {"notes": ["Relaxed ScB₂: space group P6/mmm, 3 atoms in the primitive cell, 9.96 Å³ per atom, 3.70 g/cm³", "Neighbours: Sc has 12 B at 2.52 Å and 8 Sc (6 at 3.14 and 2 at 3.51 Å). B has 3 B at 1.81 Å and 6 Sc at 2.52 Å.", "Formation energy: −0.888 eV per atom, from hcp Sc (space group P6_3/mmc, ferromagnetic in the lowest state that our search found in PBE0, unlike the real metal) and α-rhombohedral B (space group R-3m).", "Magnetism: no moments. No lower state with moments came from a search in r²SCAN.", "r²SCAN had relaxed the crystal to 10.05 Å³ per atom.", "Band gap (PBE0): none, so it is a metal."]}, "run_times": {"this_calculation": ["r²SCAN single point, 6 runs (3 atoms): from 1 s (900 k-points) to 5 s (8,379 k-points) on 4 vCPUs, summing to 19 s.", "r²SCAN relaxation, 2 runs (3 atoms, 5 steps): 9 s (1,584 k-points) and 18 s (8,379 k-points) on 4 vCPUs.", "PBE0 relaxation (3 atoms, 900 k-points, 6 steps): 89 s on 16 vCPUs (AMD EPYC).", "Together these used 27 vCPU-minutes."]}}